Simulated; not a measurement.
{"material": "amorphous In₅₈Sn₁₉W₁₄Si₉ oxide", "family": "amorphous oxide semiconductors", "design": {"base": "In", "second": "W", "second_percent": 14, "third": "Si", "third_percent": 9, "fourth": "Sn", "fourth_percent": 19}, "nominal_atomic_percent": {"In": 20.35, "O": 64.91, "Si": 3.16, "Sn": 6.67, "W": 4.91}, "method": "One cell of this glass, which learned potentials quenched from the melt and DFT then relaxed. One cell's values scatter about the glass's. Springs kept the hot anions from pairing. So fast a quench leaves more disorder than a real glass has, and the composition may really crystallise or unmix. VASP then calculated the cells in r²SCAN+rVV10 at one k-point, without spin. A cell counts as relaxed if no force is over 0.15 eV/Å. A learned potential proposes how the ions follow a strain or a field, and directions in which it slides are pinned. That can leave one cell's modulus a fifth too high. The moduli are Voigt's averages, an upper bound. Neighbours are counted within 1.32 times the cation's usual distance to its three nearest anions, and their means are over the cations. The mean bond length averages each kind of bond's median. The formation energy is from the elements' crystals and molecules, whose runs had their own cutoff and k-meshes, with no correction. The electrons' responses are plain r²SCAN's. ε∞ is from our DFT code, by perturbation theory on a 3×3×3 mesh, with the cells as VASP had relaxed them. The ions' part of κ is VASP's, with Born charges from a finite field at one k-point. The spectrum is VASP's, of independent electrons on a 3×3×3 mesh, with the empty bands raised by HSE06's shift. Tauc's line is fitted where α is 30,000 to 200,000 per cm, and no gap is given where it ends well below the cells' lowest transitions. The index is at 633 nm, from our DFT code's ε∞, with that spectrum's dispersion.", "check_against_measurements": {"summary": "Against measurements on dense films and bulk glasses of oxides and oxynitrides, this method's mean error, and its root-mean-square error in a change, were: density 1% low and 5% (45 cases); Young's modulus 18% low and 21% (29 cases); index 1% high and 3% (34 cases); dielectric constant κ 3% low and 37% (76 cases); Tauc gap 13% low and 23% (31 cases, and 1 with no value). Over amorphous materials of all sorts, they were 1% high and 2% for 50 bond lengths, and 1% high and 13% for 53 coordination numbers. No formation energy or thermal conductivity was compared. Those cases had ε∞ from VASP's finite field at one k-point, so the index and κ with our DFT code's ε∞ haven't been compared with measurements.", "properties": {"density": {"bar": "met", "least_change_taken_as_resolved": "12%"}, "Young's modulus": {"bar": "missed, with an error in a change of 21% (23% among films), against a bar of 11% and 64% for predicting no change", "least_change_taken_as_resolved": "26%"}, "refractive index": {"bar": "missed, with an error in a change of 4.1% among films, against a bar of 3.5% and 19% for predicting no change", "least_change_taken_as_resolved": "7%"}, "dielectric constant κ": {"bar": "missed, with an error in a change of 37% (45% among films), against a bar of 15% and 90% for predicting no change", "least_change_taken_as_resolved": "57%"}, "mean bond length": {"bar": "missed, with an error in a change of 2.7% among films, against a bar of 2% and 22% for predicting no change", "least_change_taken_as_resolved": "4%"}, "mean coordination number": {"bar": "missed, with an error in a change of 13% (15% among films), against a bar of 10% and 69% for predicting no change", "least_change_taken_as_resolved": "17%"}}}, "atoms_in_the_cell": {"In": 20, "O": 65, "Si": 3, "Sn": 7, "W": 5}, "density_g_per_cm3": 6.703, "youngs_modulus_gpa": 103.966, "mean_coordination": 5.657, "mean_bond_length_angstrom": 2.077, "formation_energy_ev_per_atom": -1.982, "static_dielectric_constant": 15.878, "refractive_index": 2.11, "tauc_gap_ev": 3.26, "bulk_modulus_gpa": 110.894, "shear_modulus_gpa": 38.685, "electronic_dielectric_constant": 4.249, "hse06_gap_between_levels_at_gamma_ev": 2.886, "failures": [], "structure_from_the_learned_potential": {"cubic_cell_side_angstrom": 10.875, "positions_angstrom": {"In": [[6.007, 8.991, 9.34], [5.049, 10.06, 4.939], [2.635, 10.543, 1.814], [3.106, 4.394, 7.041], [5.861, 6.794, 7.029], [0.732, 3.597, 5.262], [5.226, 2.047, 0.108], [7.57, 7.832, 4.235], [4.507, 5.465, 9.726], [8.341, 8.287, 1.319], [5.124, 7.296, 2.055], [0.837, 3.836, 9.281], [10.67, 6.412, 7.387], [7.244, 4.728, 1.555], [3.999, 4.466, 3.522], [0.016, 9.118, 9.865], [10.47, 6.064, 3.054], [8.14, 1.183, 6.096], [2.955, 8.734, 8.016], [10.145, 0.194, 1.747]], "O": [[1.762, 7.581, 9.778], [6.286, 8.677, 0.52], [5.866, 8.943, 3.236], [8.376, 4.196, 3.507], [1.177, 9.247, 0.829], [9.717, 2.65, 5.083], [4.635, 10.12, 8.263], [1.258, 1.181, 1.385], [1.691, 2.173, 3.865], [7.289, 6.834, 2.351], [8.663, 2.868, 9.832], [5.819, 3.969, 10.525], [0.724, 1.85, 9.345], [9.525, 7.963, 3.229], [10.087, 5.302, 5.129], [4.211, 1.634, 9.19], [4.313, 2.717, 6.826], [5.328, 5.247, 2.182], [4.144, 6.037, 6.205], [9.427, 5.37, 1.301], [5.819, 4.962, 8.074], [3.66, 6.43, 0.472], [4.416, 0.325, 0.977], [5.631, 0.626, 3.328], [1.108, 6.568, 1.627], [0.818, 10.192, 6.08], [8.819, 10.107, 5.544], [0.557, 4.234, 3.138], [0.841, 4.514, 7.215], [9.367, 7.655, 5.822], [7.86, 5.517, 10.286], [3.161, 10.366, 3.789], [7.635, 10.135, 8.574], [2.455, 4.861, 4.991], [8.733, 5.037, 7.394], [10.118, 8.352, 8.12], [7.435, 3.229, 6.08], [6.808, 0.607, 10.86], [7.754, 1.726, 3.907], [3.054, 3.373, 1.912], [4.534, 7.447, 8.748], [10.482, 5.548, 9.491], [9.68, 10.691, 10.604], [1.8, 7.123, 6.941], [2.863, 4.468, 9.068], [1.091, 7.506, 4.435], [3.485, 8.616, 1.523], [3.586, 8.537, 5.735], [6.523, 8.548, 5.898], [0.302, 10.443, 3.462], [1.524, 10.08, 8.726], [9.471, 0.938, 7.719], [5.305, 3.09, 4.27], [7.107, 5.909, 5.27], [6.657, 1.932, 8.309], [0.789, 3.766, 0.522], [6.172, 0.526, 6.235], [7.293, 7.581, 8.3], [3.613, 6.747, 3.625], [1.445, 1.911, 6.431], [3.644, 0.31, 6.275], [6.474, 2.674, 1.874], [9.593, 7.586, 10.787], [8.199, 10.168, 2.144], [9.919, 2.204, 2.342]], "Si": [[9.412, 5.94, 10.636], [6.207, 2.136, 3.388], [9.042, 2.701, 3.581]], "Sn": [[10.508, 9.088, 4.77], [0.61, 0.716, 7.783], [6.198, 10.43, 1.683], [8.372, 8.868, 7.182], [8.315, 0.924, 9.492], [7.262, 3.963, 8.974], [2.019, 0.555, 4.98]], "W": [[4.868, 1.195, 7.566], [2.188, 7.552, 0.656], [8.362, 4.671, 5.643], [1.31, 2.954, 1.989], [2.739, 7.04, 5.212]]}}, "structure_relaxed_by_dft": {"cubic_cell_side_angstrom": 10.86, "positions_angstrom": {"In": [[5.995, 8.984, 9.334], [5.019, 10.038, 4.931], [2.658, 10.521, 1.794], [3.103, 4.394, 7.033], [5.849, 6.793, 7.017], [0.724, 3.597, 5.239], [5.191, 2.07, 0.128], [7.559, 7.831, 4.237], [4.52, 5.455, 9.713], [8.335, 8.276, 1.325], [5.126, 7.296, 2.052], [0.827, 3.827, 9.258], [10.645, 6.402, 7.386], [7.229, 4.721, 1.551], [3.968, 4.436, 3.496], [0.016, 9.11, 9.867], [10.471, 6.075, 3.055], [8.116, 1.18, 6.128], [2.95, 8.722, 7.991], [10.152, 0.182, 1.767]], "O": [[1.77, 7.568, 9.751], [6.29, 8.676, 0.524], [5.871, 8.938, 3.233], [8.331, 4.179, 3.491], [1.169, 9.222, 0.859], [9.669, 2.68, 5.084], [4.625, 10.113, 8.25], [1.253, 1.156, 1.395], [1.72, 2.181, 3.844], [7.289, 6.821, 2.355], [8.701, 2.882, 9.815], [5.843, 3.972, 10.514], [0.834, 1.841, 9.318], [9.514, 7.983, 3.236], [10.06, 5.286, 5.112], [4.234, 1.658, 9.172], [4.301, 2.722, 6.798], [5.321, 5.243, 2.208], [4.139, 6.029, 6.185], [9.413, 5.374, 1.306], [5.813, 4.955, 8.055], [3.668, 6.398, 0.484], [4.423, 0.323, 0.96], [5.589, 0.621, 3.326], [1.097, 6.553, 1.608], [0.85, 10.114, 6.108], [8.818, 10.101, 5.563], [0.579, 4.234, 3.121], [0.838, 4.5, 7.195], [9.34, 7.626, 5.833], [7.854, 5.517, 10.264], [3.144, 10.324, 3.779], [7.618, 10.134, 8.575], [2.45, 4.865, 4.962], [8.707, 4.986, 7.392], [10.113, 8.357, 8.111], [7.38, 3.217, 6.044], [6.806, 0.645, 10.858], [7.727, 1.699, 3.909], [3.077, 3.335, 1.849], [4.528, 7.442, 8.737], [10.473, 5.549, 9.471], [9.678, 10.692, 10.601], [1.778, 7.107, 6.913], [2.856, 4.481, 9.06], [1.071, 7.49, 4.413], [3.513, 8.611, 1.462], [3.593, 8.526, 5.749], [6.506, 8.551, 5.9], [0.292, 10.464, 3.531], [1.545, 10.057, 8.745], [9.478, 0.93, 7.732], [5.279, 3.086, 4.276], [7.094, 5.911, 5.257], [6.689, 1.941, 8.279], [0.759, 3.74, 0.507], [6.145, 0.526, 6.221], [7.283, 7.566, 8.299], [3.594, 6.788, 3.605], [1.373, 1.883, 6.372], [3.592, 0.325, 6.272], [6.459, 2.669, 1.883], [9.579, 7.587, 10.768], [8.199, 10.169, 2.145], [9.914, 2.192, 2.358]], "Si": [[9.403, 5.939, 10.622], [6.18, 2.126, 3.396], [9.002, 2.685, 3.573]], "Sn": [[10.498, 9.06, 4.801], [0.63, 0.695, 7.78], [6.205, 10.431, 1.68], [8.36, 8.861, 7.196], [8.309, 0.939, 9.496], [7.282, 3.961, 8.941], [1.963, 0.526, 4.939]], "W": [[4.84, 1.185, 7.536], [2.199, 7.528, 0.641], [8.335, 4.648, 5.621], [1.317, 2.942, 1.973], [2.733, 7.03, 5.198]]}}, "run_times": ["r²SCAN response to a field in our DFT code, 4 runs (97 to 100 atoms): 29 to 34 s each on one H100."]}